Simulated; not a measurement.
{"material": "amorphous SiO₂/largely crystalline HfO₂ with an oxide layer of 75% La and 25% Dy", "family": "dipole layers between amorphous silica and largely crystalline hafnia", "design": {"dopant": "La", "codopant": "Dy", "share": 25}, "added_cations_1e14_per_cm2": {"Dy": 1.81, "La": 5.44}, "method": "Learned potentials made this structure. NEP89 quenched the two films, and PET-MAD relaxed them, and then, with every mass set to 25 u, melted the middle of the stack at 5000 K, held it at 3200 K for 4.5 ps, cooled it to 1400 K in 9 ps and then to 100 K, and relaxed it. r²SCAN in our DFT code at 500 eV (PAW, Γ point, dipole correction) then relaxed it for up to 12 steps, towards 0.12 eV/Å. Atoms tagged 0 stayed where the potentials put them, and those tagged 2 moved as one body. The undoped stacks' and crystalline oxides' values were calculated beforehand in our DFT code, with the same PAW files. A threshold shift is the vacuum step of a blank, which is the same stack with a layer of HfO₂, less this stack's. The learned potential is poor for open 4f shells, so it melted Y in place of Dy, and only the DFT relaxation tells the two apart. There Dy is trivalent, with its 4f electrons held in the core, so their levels are left out of the gap.", "check_against_measurements": "This method missed its check: for six elements, differences between mean shifts were 0.32 V off, where 0.25 was allowed and predicting no change gives 0.44. That supports a large change's direction, and not its size. The other quantities are unchecked. Measured with Dy alone, in other stacks: about −0.25 V from a 1 nm cap, of which an unknown share reached the interface (Van Elshocht et al., Journal of Vacuum Science and Technology B 27, 209, 2009).", "limits": "There is no silicon channel, gate metal or fixed charge, and the layer was put at the interface by hand. The potentials have no explicit long-range electrostatics. PET-MAD's energies favour large dipoles more than r²SCAN's do, so it probably exaggerates differences between layers. The slab's free faces can set its gap. The melt's height is fixed by an assumed volume for each oxide, which the added thickness mostly repeats.", "note": "This is one small glass. Its step scatters from glass to glass by 0.6 to 1.2 V, depending on the layer, so only the mean of many is a prediction. A state's shares are as our DFT code divides it among the atoms, and another division would give other shares.", "caution": "Some of these results are doubtful; see the notes after them.", "zero_of_the_shifts": "The blank only adds HfO₂ to HfO₂, which should shift nothing, yet its vacuum step lies 0.26 ± 0.05 V from that of the stack with no layer, for an unknown cause. So the zero of these shifts is unsure by about that much, and those from the blank were mostly more negative than the measured ones.", "threshold_shift_of_all_cells_V": {"mean": -0.62, "standard_error": 0.06, "cells": 127, "mean_from_the_stack_with_no_layer": -0.359}, "r2SCAN": {"vacuum_step_hafnia_less_silica_eV": 0.262, "slab_gap_eV": 3.815, "highest_filled_state_shares": {"O": 0.93, "Si": 0.01, "Hf": 0.02, "La": 0.05, "Dy": 0.0}, "lowest_empty_state_shares": {"O": 0.69, "Si": 0.3, "Hf": 0.0, "La": 0.01, "Dy": 0.0}, "threshold_shift_V": -2.123, "largest_force_left_eV_per_angstrom": 0.264, "dopants": {"Dy": {"effective_coordination_number": 5.64, "oxygen_bond_angstrom": 2.271, "share_of_its_oxygens_on_Si": 0.42, "share_of_its_oxygens_on_Hf": 0.67}, "La": {"effective_coordination_number": 5.2, "oxygen_bond_angstrom": 2.416, "share_of_its_oxygens_on_Si": 0.52, "share_of_its_oxygens_on_Hf": 0.52}}, "Si_O_Si_bridges": 39, "oxygens_on_one_Si": 17, "O_O_bonds": 0}, "structure_from_the_learned_potentials": {"cell_angstrom": [10.5, 10.5, 29.0], "elements": "O O O O Si O Si O O O O O Si O O Si Si Si O Si Si O O O Si O Si O O Si O O O Si O O O O O Si Si O O Si O O O O O Si Si O O O O O O Si Si O Si O O O Si Si O O Si O O Si O Hf Hf O O O O O O O O O O O O Hf O O Hf Hf O O O Hf Hf O O Hf O Hf Hf O Hf Hf Hf Hf O O Hf O Hf O O O O O O O O O O Hf O O O O Hf Hf Hf Hf O O O O Hf O Hf O O Hf O O La La O O O O O Dy O O O La La Dy O O O O La La", "tags": "01001111001000010100011011110001001000001110110010001011111100011010110121211222221112211222122211121112112111222212111121112122211212222221211111111111111111111111", "positions_angstrom": [[7.958, 3.794, 7.42], [6.415, 8.859, 9.721], [5.118, 6.359, 5.12], [9.864, 5.05, 5.869], [2.987, 9.45, 9.429], [1.105, 2.814, 9.702], [4.485, 4.144, 9.989], [6.105, 3.99, 13.294], [9.252, 0.925, 7.571], [0.346, 1.408, 5.438], [3.56, 6.623, 12.671], [6.62, 9.999, 7.434], [1.799, 3.466, 8.382], [5.679, 4.941, 7.209], [5.818, 0.955, 5.261], [4.87, 2.981, 12.891], [1.825, 1.175, 6.116], [7.16, 7.983, 10.888], [1.164, 7.209, 6.327], [4.845, 2.131, 5.812], [5.746, 4.946, 5.576], [6.007, 3.806, 9.44], [1.856, 1.905, 12.09], [1.703, 10.051, 6.121], [1.319, 1.498, 10.634], [5.813, 7.339, 11.628], [8.728, 7.124, 14.532], [7.353, 7.908, 14.193], [5.318, 7.782, 7.45], [0.31, 5.913, 6.901], [3.46, 8.271, 5.775], [4.285, 5.745, 10.243], [8.858, 8.914, 8.6], [5.643, 9.071, 8.383], [3.472, 8.297, 10.491], [2.117, 8.838, 8.2], [7.311, 4.863, 5.111], [4.976, 3.59, 5.06], [1.847, 2.175, 7.404], [2.095, 8.552, 6.602], [9.461, 7.483, 9.291], [5.241, 1.458, 13.221], [0.753, 4.022, 13.372], [9.296, 1.217, 5.942], [10.008, 7.169, 13.517], [3.327, 3.776, 8.893], [4.357, 10.012, 8.701], [9.771, 6.56, 7.926], [8.104, 6.92, 10.072], [6.4, 3.652, 7.893], [5.002, 7.804, 5.85], [8.697, 2.614, 5.366], [0.072, 7.87, 10.343], [8.28, 0.032, 5.392], [10.319, 0.839, 10.803], [4.406, 3.258, 11.32], [1.844, 8.633, 13.899], [8.413, 10.428, 8.539], [1.898, 2.859, 13.439], [7.967, 0.811, 9.792], [6.719, 10.214, 5.797], [3.318, 1.574, 5.538], [5.481, 2.404, 7.322], [7.979, 8.986, 11.804], [8.848, 1.645, 10.972], [8.514, 4.124, 5.923], [2.218, 0.221, 10.1], [6.064, 8.851, 5.172], [6.4, 4.184, 19.327], [9.197, 7.55, 16.064], [1.253, 4.799, 7.633], [4.188, 7.009, 11.253], [6.19, 2.397, 22.117], [3.642, 9.482, 19.74], [7.655, 2.395, 23.509], [9.532, 2.894, 18.079], [9.663, 5.835, 18.24], [0.937, 5.898, 22.12], [0.937, 9.402, 22.116], [0.94, 2.401, 22.126], [8.913, 9.411, 21.919], [3.701, 7.651, 23.876], [1.489, 2.216, 18.176], [4.254, 1.849, 17.922], [4.657, 8.016, 15.613], [6.507, 4.143, 23.939], [3.664, 9.412, 21.92], [0.758, 4.224, 18.641], [6.831, 2.919, 18.411], [3.699, 4.149, 23.886], [5.077, 7.646, 22.41], [7.66, 5.894, 23.508], [7.353, 7.608, 20.257], [1.262, 7.65, 23.928], [8.915, 2.398, 21.927], [5.071, 0.648, 22.409], [0.276, 2.438, 16.122], [4.304, 6.276, 18.028], [4.341, 7.664, 20.305], [10.321, 0.65, 22.411], [9.958, 7.632, 20.206], [8.85, 9.672, 16.354], [0.76, 0.361, 18.705], [6.512, 7.645, 23.935], [3.496, 5.856, 19.718], [5.663, 7.527, 17.328], [7.66, 9.399, 23.505], [3.407, 2.208, 19.592], [10.06, 0.79, 20.219], [1.885, 9.105, 18.511], [2.409, 5.898, 23.505], [6.187, 9.397, 22.12], [2.408, 2.399, 23.514], [8.947, 4.149, 23.883], [10.094, 4.116, 20.306], [1.256, 0.648, 23.938], [1.529, 7.468, 16.354], [7.296, 8.846, 17.881], [2.48, 4.018, 19.731], [9.098, 2.891, 15.179], [8.946, 0.647, 23.884], [7.635, 0.603, 19.562], [4.951, 4.171, 20.068], [8.524, 6.041, 19.959], [6.504, 0.648, 23.934], [7.252, 0.324, 16.073], [3.698, 0.65, 23.882], [1.259, 4.152, 23.94], [10.324, 7.65, 22.407], [8.622, 2.385, 19.805], [8.383, 9.187, 19.782], [10.323, 4.147, 22.414], [0.027, 0.468, 16.718], [8.914, 5.9, 21.923], [8.952, 7.652, 23.876], [3.667, 5.895, 21.923], [2.408, 9.402, 23.504], [3.664, 2.402, 21.928], [5.072, 4.144, 22.414], [1.637, 6.211, 19.016], [6.188, 5.893, 22.124], [0.472, 7.497, 18.029], [4.599, 9.371, 17.972], [4.86, 0.598, 20.219], [6.983, 10.416, 13.676], [5.669, 6.276, 14.081], [3.42, 3.474, 13.631], [9.254, 9.827, 14.417], [0.75, 4.348, 16.58], [6.44, 6.074, 16.181], [8.356, 1.368, 12.487], [8.77, 3.657, 13.133], [9.803, 9.249, 18.268], [1.579, 1.882, 14.706], [6.886, 5.569, 18.636], [10.478, 9.191, 12.48], [1.572, 6.335, 14.256], [6.052, 0.654, 17.99], [7.562, 4.105, 20.472], [8.355, 5.508, 14.385], [2.311, 0.579, 20.022], [8.972, 3.222, 10.944], [8.217, 4.644, 16.644], [2.797, 9.324, 15.811]]}, "structure_after_r2SCAN": {"cell_angstrom": [10.5, 10.5, 29.0], "elements": "O O O O Si O Si O O O O O Si O O Si Si Si O Si Si O O O Si O Si O O Si O O O Si O O O O O Si Si O O Si O O O O O Si Si O O O O O O Si Si O Si O O O Si Si O O Si O O Si O Hf Hf O O O O O O O O O O O O Hf O O Hf Hf O O O Hf Hf O O Hf O Hf Hf O Hf Hf Hf Hf O O Hf O Hf O O O O O O O O O O Hf O O O O Hf Hf Hf Hf O O O O Hf O Hf O O Hf O O La La O O O O O Dy O O O La La Dy O O O O La La", "tags": "01001111001000010100011011110001001000001110110010001011111100011010110121211222221112211222122211121112112111222212111121112122211212222221211111111111111111111111", "positions_angstrom": [[7.958, 3.794, 7.42], [6.385, 8.813, 9.717], [5.118, 6.359, 5.12], [9.864, 5.05, 5.869], [2.991, 9.444, 9.412], [1.124, 2.822, 9.713], [4.429, 4.113, 9.937], [5.602, 3.79, 13.486], [9.252, 0.925, 7.571], [0.346, 1.408, 5.438], [3.43, 6.458, 12.484], [6.62, 9.999, 7.434], [1.799, 3.466, 8.382], [5.679, 4.941, 7.209], [5.818, 0.955, 5.261], [4.527, 2.776, 12.836], [1.825, 1.175, 6.116], [7.077, 7.865, 10.846], [1.164, 7.209, 6.327], [4.845, 2.131, 5.812], [5.746, 4.946, 5.576], [5.967, 3.765, 9.442], [1.44, 1.551, 12.038], [1.703, 10.051, 6.121], [1.165, 1.383, 10.474], [5.732, 7.196, 11.545], [8.556, 6.606, 14.433], [7.273, 7.63, 14.392], [5.318, 7.782, 7.45], [0.31, 5.913, 6.901], [3.46, 8.271, 5.775], [4.233, 5.729, 10.056], [8.858, 8.914, 8.6], [5.643, 9.071, 8.383], [3.46, 8.283, 10.457], [2.117, 8.838, 8.2], [7.311, 4.863, 5.111], [4.976, 3.59, 5.06], [1.847, 2.175, 7.404], [2.095, 8.552, 6.602], [9.426, 7.461, 9.286], [5.023, 1.261, 12.904], [0.491, 3.681, 13.314], [9.296, 1.217, 5.942], [9.784, 6.797, 13.402], [3.343, 3.738, 8.788], [4.357, 10.012, 8.701], [9.771, 6.56, 7.926], [8.039, 6.863, 9.985], [6.4, 3.652, 7.893], [5.002, 7.804, 5.85], [8.697, 2.614, 5.366], [0.006, 7.819, 10.37], [8.28, 0.032, 5.392], [10.166, 0.742, 10.325], [4.173, 3.296, 11.287], [1.547, 8.332, 13.895], [8.394, 10.411, 8.501], [1.528, 2.424, 13.429], [7.744, 0.782, 9.662], [6.719, 10.214, 5.797], [3.318, 1.574, 5.538], [5.481, 2.404, 7.322], [7.843, 8.811, 11.846], [8.756, 1.543, 10.754], [8.514, 4.124, 5.923], [2.201, 0.223, 9.993], [6.064, 8.851, 5.172], [5.575, 3.234, 19.075], [9.001, 6.9, 15.984], [1.253, 4.799, 7.633], [4.116, 6.929, 11.129], [5.31, 1.479, 21.876], [2.849, 8.602, 19.576], [6.775, 1.476, 23.268], [8.699, 1.97, 17.809], [8.88, 4.979, 17.974], [0.057, 4.979, 21.879], [0.058, 8.483, 21.875], [0.06, 1.482, 21.885], [8.033, 8.492, 21.678], [2.821, 6.733, 23.634], [0.697, 1.358, 18.053], [3.286, 0.605, 17.599], [4.027, 7.152, 15.558], [5.628, 3.224, 23.698], [2.784, 8.493, 21.679], [-0.045, 3.367, 18.446], [5.953, 1.944, 18.178], [2.82, 3.231, 23.645], [4.197, 6.727, 22.169], [6.78, 4.976, 23.267], [6.488, 6.688, 19.77], [0.383, 6.732, 23.687], [8.036, 1.48, 21.686], [4.191, -0.271, 22.168], [-0.437, 1.558, 15.94], [3.604, 5.263, 17.803], [3.53, 6.747, 20.066], [9.442, -0.268, 22.17], [9.102, 6.723, 19.99], [8.174, 8.9, 16.133], [-0.015, -0.506, 18.572], [5.633, 6.727, 23.694], [2.696, 4.938, 19.465], [5.001, 6.607, 17.318], [6.78, 8.481, 23.264], [2.581, 1.286, 19.302], [9.217, -0.088, 20.015], [1.154, 8.254, 18.346], [1.53, 4.979, 23.264], [5.307, 8.478, 21.879], [1.528, 1.48, 23.273], [8.067, 3.231, 23.642], [9.223, 3.224, 20.057], [0.376, -0.271, 23.697], [1.107, 6.72, 16.196], [6.591, 8.136, 17.567], [1.681, 3.122, 19.515], [8.51, 2.182, 14.828], [8.067, -0.272, 23.643], [6.806, -0.308, 19.4], [4.124, 3.219, 19.804], [7.726, 5.11, 19.677], [5.624, -0.271, 23.693], [6.669, -0.272, 15.902], [2.818, -0.268, 23.641], [0.379, 3.233, 23.699], [9.445, 6.732, 22.166], [7.791, 1.477, 19.564], [7.6, 8.283, 19.528], [9.444, 3.228, 22.173], [-0.5, -0.421, 16.566], [8.034, 4.982, 21.682], [8.072, 6.733, 23.635], [2.787, 4.977, 21.682], [1.529, 8.484, 23.263], [2.785, 1.484, 21.687], [4.192, 3.225, 22.173], [0.863, 5.319, 18.736], [5.308, 4.975, 21.882], [-0.211, 6.672, 17.708], [3.934, 8.4, 17.878], [4.043, -0.269, 19.993], [6.86, 10.451, 13.543], [5.442, 6.07, 13.964], [3.044, 2.995, 13.596], [8.927, 9.619, 14.349], [-0.03, 3.437, 16.428], [6.085, 5.554, 16.037], [8.463, 1.143, 12.281], [8.85, 3.393, 12.988], [9.068, 8.427, 18.084], [1.048, 1.388, 14.581], [6.103, 4.578, 18.34], [10.248, 9.053, 12.577], [1.499, 6.04, 14.028], [5.335, -0.273, 17.767], [6.714, 3.176, 20.232], [8.049, 5.07, 14.211], [1.506, -0.293, 19.892], [8.827, 3.119, 10.777], [7.478, 3.769, 16.347], [2.301, 8.76, 16.012]]}, "notes_on_the_results": {"known_limit": "Where our DFT code holds a lanthanide's 4f shell in the core, it uses pslibrary's PAW files with an added f projector. That projector was set by agreement with VASP, so a repeat in VASP isn't wholly independent. "}, "run_times": ["melt and quench of 2 cells with the learned potential PET-MAD, 64 runs (164 atoms): 2,838 to 6,521 s each on 4 vCPUs (AMD EPYC, Intel Xeon).", "r²SCAN relaxation in our DFT code, 127 runs (164 atoms): 148 to 838 s each on 16 vCPUs (AMD EPYC, Intel Xeon).", "HSE06 single point in our DFT code, 4 runs (164 atoms): 502 to 893 s each on 16 vCPUs (AMD EPYC, Intel Xeon)."]}